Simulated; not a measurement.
{"formula": "C20H36Sn2", "space_group": "P-1", "property": "orbital make-up of the electronic states", "method": {"name": "r²SCAN+rVV10, with Löwdin's projections of the states", "program": "our DFT code", "known_error": "In our tests on 61 crystals, our DFT code and VASP agreed within 0.05 eV on a centre and 1 point on a share nine times in ten, but another choice of orbitals often changes a share by 10 to 60% of itself, and typically moves a centre by 0.1 eV, or by 0.3 for an early metal's d and 0.7 for a metal's p."}, "notes": ["Our DFT code projects the states on free atoms' orbitals, made orthogonal by Löwdin's method, and our own script averages over energy, so counts and shares are approximate.", "A shell's centre is the mean energy of the middle 80% of its filled states, over all its element's atoms, and its marks are the means around their 10% and 90% points. Its count includes its share of the bonds, so a formally empty shell has one too.", "Energies are from the valence-band top, and states are counted down to −12 eV, or −17 for Sn 5s, Sn 5p and C 2p. A shell may have gaps between its marks, so its centre is a mean and needn't be a level. Weight in a distant band can pull a mark far out, and the centre too.", "The shares of the highest filled and the lowest empty state are means over any states that are degenerate with them. Those within 0.3 eV can differ, since a flatter band nearby can outweigh that state.", "The rest of the states lies in shells that aren't named, such as most elements' outer s, or in no orbital, as between the atoms.", "These states are calculated without spin–orbit coupling, which would split Sn 5p.", "The remaining notes are on the crystal's structure and ground state.", "In a crystal of molecules, the gap in r²SCAN+rVV10 was typically 35 to 45% narrower than by G₀W₀ in our tests."], "structure": {"cell": {"a": 7.002, "b": 8.232, "c": 9.615, "alpha": 78.29, "beta": 77.74, "gamma": 69.81}, "sites": [["Sn", "2i", 0.0302, 0.2458, 0.2989], ["C", "2i", 0.0221, 0.0666, 0.1684], ["C", "2i", 0.034, 0.4651, 0.9359], ["C", "2i", 0.1305, 0.4602, 0.1543], ["C", "2i", 0.176, 0.5704, 0.244], ["C", "2i", 0.2469, 0.1226, 0.449], ["C", "2i", 0.2433, 0.3508, 0.9328], ["C", "2i", 0.2667, 0.6461, 0.5767], ["C", "2i", 0.3053, 0.3517, 0.0595], ["C", "2i", 0.3672, 0.2437, 0.8166], ["C", "2i", 0.4852, 0.736, 0.8995], ["H", "2i", 0.0191, 0.1321, 0.0579], ["H", "2i", 0.0418, 0.6293, 0.3206], ["H", "2i", 0.1138, 0.9756, 0.7951], ["H", "2i", 0.1596, 0.9526, 0.1722], ["H", "2i", 0.1692, 0.0669, 0.5483], ["H", "2i", 0.2247, 0.6764, 0.1746], ["H", "2i", 0.3052, 0.2181, 0.475], ["H", "2i", 0.2822, 0.5197, 0.5493], ["H", "2i", 0.3002, 0.493, 0.3052], ["H", "2i", 0.2695, 0.2001, 0.7675], ["H", "2i", 0.2844, 0.7352, 0.4776], ["H", "2i", 0.3875, 0.6296, 0.6384], ["H", "2i", 0.3773, 0.0185, 0.4053], ["H", "2i", 0.4473, 0.3165, 0.7299], ["H", "2i", 0.3918, 0.8372, 0.9659], ["H", "2i", 0.4004, 0.6423, 0.9121], ["H", "2i", 0.4839, 0.1269, 0.8584], ["H", "2i", 0.5096, 0.2019, 0.2127]], "relaxed_in": "r²SCAN+rVV10", "starting_structure": "a measured one from the Crystallography Open Database"}, "values": {"filled_shells": {"Sn 5s": {"electrons_per_atom": 1.1, "centre_eV": -7.91, "lower_mark_eV": -13.7, "upper_mark_eV": -5.7}, "Sn 5p": {"electrons_per_atom": 1.8, "centre_eV": null, "lower_mark_eV": null, "upper_mark_eV": -1.8}, "C 2p": {"electrons_per_atom": 3.3, "centre_eV": -5.67, "lower_mark_eV": -9.8, "upper_mark_eV": -2.4}, "H 1s": {"electrons_per_atom": 0.6, "centre_eV": -5.94, "lower_mark_eV": -7.7, "upper_mark_eV": -4.1}}, "shares_within_0.3_eV_of_the_valence_band_top_percent": {"C 2p": 89, "H 1s": 8, "the rest": 2}, "shares_within_0.3_eV_of_the_conduction_band_bottom_percent": {"C 2p": 49, "H 1s": 14, "Sn 5s": 11, "Sn 5p": 8, "the rest": 18}, "shares_of_the_highest_filled_state_percent": {"C 2p": 89, "H 1s": 9, "Sn 5p": 1, "the rest": 2}, "shares_of_the_lowest_empty_state_percent": {"C 2p": 32, "H 1s": 23, "Sn 5s": 12, "Sn 5p": 3, "the rest": 30}}, "ground_state": {"method": "r²SCAN+rVV10", "program": "our DFT code", "energy_above_hull_meV_per_atom": 126, "magnetic_order": "none"}, "notes_on_the_results": {"notes": ["Part of Sn 5p lies far down, among the s bands, which pull its lower mark down to −12.8 eV, and can pull its centre too, which comes out at −4.33 eV, so neither is given as a value.", "The remaining notes are on the crystal's structure and ground state.", "Its volume ends 7% smaller than in the measured structure from which it began. The calculation leaves out thermal and zero-point expansion."]}, "run_times": {"this_property": ["Our DFT code, r²SCAN+rVV10 single point with density of states (58 atoms, 48 k-points, 432-point k-mesh for the density of states): 2.1 min on 16 vCPUs (AMD EPYC)."]}}